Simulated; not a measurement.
{"formula": "Ba2SnBiAs", "space_group": "P2_1/m", "property": "electric field gradients and quadrupole couplings", "method": {"name": "r²SCAN+rVV10", "program": "dft", "known_error": "In our tests on 74 crystals, 83 quadrupole couplings of various elements lay typically 10% from the measured ones, and within 25% four times in five, though small ones can be far off."}, "notes": ["The gradients are for atoms at rest. Vzz is the tensor's principal value of largest size. A coupling is the size of eQVzz/h, for the isotope's tabulated quadrupole moment Q (Stone, IAEA, INDC(NDS)-0833, 2021, and for Bi arXiv:2503.19488). A site's number counts its element's sites in the structure's order. The gradients are calculated with harder PAW data than usual, which can change the gradients at elements other than Bi by about a tenth.", "Spin–orbit coupling is left out, which can move the gradients at and beside Sn and Bi. In our tests it moved some heavy elements' by next to nothing, and Bi's in Bi₂Se₃ by over half."], "caution": "Some of these results are doubtful; see the notes after them.", "values": {"sites": {"Ba1": {"Vzz_1e21_V_per_m2": 10.3, "asymmetry": 0.3, "isotope": "137Ba", "quadrupole_coupling_size_MHz": 59.0, "highest_NQR_line_MHz": 29.9}, "Ba2": {"Vzz_1e21_V_per_m2": -7.26, "asymmetry": 0.05, "isotope": "137Ba", "quadrupole_coupling_size_MHz": 41.4, "highest_NQR_line_MHz": 20.7}, "Sn": {"Vzz_1e21_V_per_m2": -13.5, "asymmetry": 0.52}, "Bi": {"Vzz_1e21_V_per_m2": -61.2, "asymmetry": 0.54, "Vzz_axis": "at 86° to its shortest bond (to Sn)", "isotope": "209Bi", "quadrupole_coupling_size_MHz": 624, "highest_NQR_line_MHz": 101}, "As": {"Vzz_1e21_V_per_m2": 16.7, "asymmetry": 0.03, "isotope": "75As", "quadrupole_coupling_size_MHz": 126, "highest_NQR_line_MHz": 63.0}}}, "structure": {"cell": {"a": 7.951, "b": 4.71, "c": 11.058, "beta": 108.49}, "sites": [["Ba", "2e", 0.2306, 0.25, 0.3913], ["Ba", "2e", 0.2279, 0.25, 0.9854], ["Sn", "2e", 0.4975, 0.25, 0.7979], ["Bi", "2e", 0.7038, 0.25, 0.3453], ["As", "2e", 0.8333, 0.25, 0.8153]], "relaxed_in": "r²SCAN+rVV10", "starting_structure": "a calculated one from the Alexandria database"}, "ground_state": {"method": "r²SCAN+rVV10", "program": "dft", "energy_above_hull_meV_per_atom": 51, "magnetic_order": "none"}, "notes_on_the_results": {"notes": ["By Löwdin's projections, Bi's p orbital along the axis of Vzz holds 1.45 electrons, and the two across it 1.08 each on average. These counts move charge from anions to cations, so they compare only between sites with like neighbours, and to about 0.03 electron. In our tests such counts followed large changes of a gradient, but not always those of about 10%.", "At Ba1, Ba2, Sn and As, a coarser mesh of k-points may change the gradient by up to a quarter, or by 0.04 × 10²¹ V/m² where it is small.", "The remaining notes are on the crystal's structure and ground state.", "The ground state's bands, in r²SCAN+rVV10, touch or overlap only slightly, and that functional can close a real gap."]}, "run_times": {"this_property": ["r²SCAN+rVV10 single point with electric field gradients, 2 runs (10 atoms, 800 eV cutoff): 75 s (486 k-points) and 2.6 min (1,056 k-points) on 16 vCPUs (AMD EPYC).", "r²SCAN+rVV10 single point (10 atoms, 240 k-points): 23 s on 16 vCPUs (AMD EPYC).", "Together these used 67 vCPU-minutes."]}}